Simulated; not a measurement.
{"formula": "Zn2SeS", "space_group": "R3m", "property": "point defect", "of": {"defect": "N on S's site"}, "method": {"name": "r²SCAN supercell at one k-point, searched from several starting structures in PBEsol, corrected for its size, and set against HSE06's band edges", "program": "VASP 6.6.1, with our DFT code for the band edges and the permittivity, and pydefect 0.10.1 for the correction", "known_error": "Twenty-four acceptors' levels were 0.26 eV from measured ones on average, and mostly too deep; formation energies were 0.5 eV off for Schottky and Frenkel pairs, nearly all in halides, and a like calculation of neutral oxygen vacancies was 0.8 eV off."}, "notes": ["Charges from +1 to −1 were calculated, in a supercell of 48 atoms whose images lie 10.3 Å apart. There, at one mean-value k-point, away from Γ, VASP relaxed eight defect structures with PBEsol, and then, with r²SCAN, the best at each charge that the defect held. A relaxation stops, often at its first step in the second functional, once it is predicted to gain under 4 meV more in the first or 8 meV in the second, and that gain is counted. One that runs out of steps may have up to 50 meV left. The size correction (after Kumagai and Oba) uses a static permittivity of 9.0 to 9.1 by axis.", "N₂ is taken as no richer than at 1000 K and 1 bar, and all else is at 0 K.", "The remaining notes are on the crystal's structure and ground state.", "The gap in r²SCAN is typically 20 to 30% too narrow, by our tests."], "caution": "Some of these results are doubtful; see the notes after them.", "values": {"host_band_gap_eV": 2.61, "stable_charges": [0, -1], "transition_levels": [{"charges": "0/-1", "above_valence_band_eV": 0.1, "below_conduction_band_eV": 2.51, "kind": "shallow acceptor"}], "formation_energy_with_fermi_level_at_valence_band_top_eV": {"+1": 3.26, "0": 2.73, "-1": 2.83}, "formation_energy_with_fermi_level_in_mid_gap_eV": 1.52, "growth_for_these_energies": {"favours_the_defect": "most", "chemical_potentials_from_elements_at_0_K_eV": {"N": -1.03, "S": -1.96}, "in_equilibrium_with": ["the phases into which the crystal would decompose, in its place", "N₂ gas at 1000 K and 1 bar", "elemental Zn", "solid ZnSe from the Materials Project"]}}, "structure": {"cell": {"a": 3.908, "c": 19.163}, "sites": [["Zn", "3a", 0, 0, 0], ["Zn", "3a", 0, 0, 0.4926], ["Se", "3a", 0, 0, 0.6207], ["S", "3a", 0, 0, 0.1216]], "relaxed_in": "r²SCAN", "starting_structure": "a calculated one from the Materials Project"}, "ground_state": {"method": "r²SCAN", "program": "our DFT code", "energy_above_hull_meV_per_atom": 13, "magnetic_order": "none"}, "notes_on_the_results": {"notes": ["Aligned by the mean electrostatic potential, HSE06's valence-band top lies 0.36 eV below r²SCAN's, and its conduction-band bottom 0.21 eV above r²SCAN's, whose gap is 2.04 eV with the supercell's settings. Unless it is said below, a deep level stays put while those edges move, so its depth changes by that edge's shift.", "The level (0/−1) is shallow: no deeper state of its hole was found by a search that began in PBEsol, and a hydrogen-like model with a calculated band mass of 0.62 free-electron masses binds it by roughly 0.1 eV. No positive state was found to be stable in the gap (though the crossing (+1/−1) lies only 0.21 eV inside the valence band).", "At a charge of −1, it has 4 Zn at 1.97 Å, where S had 4 Zn at 2.33 to 2.37 Å.", "At a charge of +1 it or the atoms near it can rearrange, but the best such structure that was found misses being stable by 0.53 eV where it comes nearest: it has 1 S at 1.82 Å and 3 Zn at 2.03 Å, where S had 4 Zn at 2.33 to 2.37 Å (of which 1 Zn is now 4.15 Å away), and lies 1.1 Å off the site, and one S atom has moved 1.1 Å towards the defect's site.", "These energies put the crystal 13 meV per atom above its competing phases of other formulas, which is within the functional's error, so it is taken as level with them, which narrows the chemical potentials' range or fixes them.", "Only the nearest neighbours are listed, so longer bonds may be left out. HSE06 often makes so wide a gap too narrow, by a few tenths of an eV or, in the widest, by over 2 eV, so levels may lie further from one edge or both than is given, and one just inside the true gap may be missed. The edges' error also passes into the formation energies of charged states, and of those with a shallow or localised carrier.", "Another form of this crystal is 3 meV per atom lower, so this one may be unstable to a distortion that this supercell can't hold."]}, "run_times": {"this_property": ["Our DFT code, r²SCAN single point (4 atoms, 108 k-points): 5 s on 4 vCPUs (AMD EPYC).", "Our DFT code, HSE06 single point (4 atoms, 108 k-points): 12 s on 16 vCPUs (AMD EPYC).", "Our DFT code, r²SCAN single point with band energies (4 atoms, 256 k-points, bands at 4 k-points): 6 s on 4 vCPUs (AMD EPYC).", "Our DFT code, r²SCAN DFPT Γ-point phonons, permittivity and Born charges with their ground state (4 atoms, 196 k-points, further k-points of its own for the field's response): 41 s on 4 vCPUs (AMD EPYC).", "pydefect, finite-size charge corrections, 7 runs: 2 to 3 s each on 4 vCPUs (AMD EPYC), summing to 15 s.", "Its runs, timed or not, include those on the perfect crystal, and any on an element, but not those behind its hull of competing phases."]}}